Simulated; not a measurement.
{"formula": "Bi2S3", "space_group": "Pnma", "property": "the electronic and static permittivities, Born charges and optical vibrations at Γ", "method": {"name": "the dielectric response, starting from the crystal as relaxed in r²SCAN+rVV10", "program": "our DFT code", "run_in": "r²SCAN+rVV10", "as_run": ["Our DFT code calculated the response to a field by perturbation theory in r²SCAN, and the vibrations at Γ from displacements in r²SCAN+rVV10, for the relaxed crystal."], "by_quantity": ["birefringence: r²SCAN, of the electrons alone, at long wavelengths; in size", "electronic permittivity: r²SCAN", "refractive index: r²SCAN, of the electrons alone, at long wavelengths"], "in_general": "Perturbation theory gives the electronic permittivity and, except in most magnets, the Born charges. Where it can't take the ground state's functional, another stands in. Harmonic vibrations give the ions' part. Against measurements, r²SCAN's electronic permittivity was typically 5% off (HSE06's 2%), at worst 31% high or 66% low, and the top frequency 3%. Across 120 crystals, r²SCAN's static permittivity was typically 4% off below 20, and 21% above. Our DFT code gives the electrons' response and force constants. A repeat uses VASP. Our own scripts take slopes where runs give only forces or Berry phases, impose symmetry and sum rules, find the modes, and apply Gonze and Lee's formulas."}, "notes": ["Our DFT code calculated the response to a field by perturbation theory in r²SCAN, and the vibrations at Γ from displacements in r²SCAN+rVV10, for the relaxed crystal."], "caution": "Some of these results are doubtful; see the notes after them.", "values": {"electronic_permittivity": "11.89 (in r²SCAN)", "static_permittivity": 65.8, "refractive_index": "3.448 (in r²SCAN)", "birefringence": "0.527 (in r²SCAN)", "lowest_optical_vibration_at_Γ_in_cm⁻¹": 19, "highest_vibration_at_Γ_without_the_longitudinal_shift_in_cm⁻¹": 305, "highest_vibration_at_Γ_with_the_longitudinal_shift_in_cm⁻¹": 305}, "structure": {"cell": {"a": 11.361, "b": 3.987, "c": 11.076}, "sites": [["Bi", "4c", 0.0132, 0.25, 0.1742], ["Bi", "4c", 0.3393, 0.25, 0.9672], ["S", "4c", 0.0491, 0.25, 0.6286], ["S", "4c", 0.2141, 0.25, 0.3067], ["S", "4c", 0.3784, 0.25, 0.5573]], "relaxed_in": "r²SCAN+rVV10", "starting_structure": "a measured one from the Crystallography Open Database"}, "notes_on_the_results": {"notes": ["Electronic permittivity ε∞, with the ions held: 9.60 along a, 13.15 along b and 12.91 along c, with a mean of 11.89. Well below the gap and above the vibrations, the mean gives a refractive index of 3.448, and the birefringence is 0.527. Light that passes straight through the layers has indices of 3.592 and 3.626, which differ by 0.034.", "Born charges in e, as means over directions: Bi1 +5.33 (principal values +3.26, +5.54 and +7.19), Bi2 +4.85 (principal values +3.68, +4.30 and +6.58), S1 −3.49 (principal values −4.31, −4.05 and −2.11), S2 −3.11 (principal values −3.64, −3.60 and −2.10), S3 −3.58 (principal values −4.48, −4.18 and −2.08).", "Static permittivity, with the ions free and the cell held: 18.8 along a, 87.4 along b and 91.2 along c, with a mean of 65.8. For a field straight across the layers it is 18.8. Of the 53.9 that the ions add to the mean, 20.0 comes from the vibration at 105 cm⁻¹ (kinetic energy 81% S and 19% Bi), 9.22 from that at 79 cm⁻¹ (76% Bi and 24% S) and 7.98 from that at 56 cm⁻¹ (81% Bi and 19% S). The lowest vibration that adds 0.1 or more is at 29 cm⁻¹ (93% Bi), and adds 0.45. The polar vibrations' mean frequency, weighted by what each adds and taken over inverse squares, is 76 cm⁻¹.", "Optical vibrations at Γ, without the longitudinal shift, run from 19 to 305 cm⁻¹, and number 57. The lowest one's kinetic energy is 86% Bi and 14% S, and the highest one's 91% S. With the field that a long polar wave brings, the highest frequency in any direction is 305 cm⁻¹.", "The lowest frequency is too near zero to tell whether the crystal would distort, since for such a vibration a real one under 20 cm⁻¹ can't be told from an imaginary one."], "on_the_method": {"caveats": ["The lowest frequency is too near zero to tell whether the crystal would distort, since for such a vibration a real one under 20 cm⁻¹ can't be told from an imaginary one."]}}, "run_times": {"this_calculation": ["Our DFT code, r²SCAN+rVV10 finite-difference Γ-point phonons with their ground state (20 atoms, 32 k-points): 9.4 min on 16 vCPUs (Intel Xeon).", "Our DFT code, r²SCAN DFPT permittivity and Born charges with their ground state (20 atoms, 32 k-points, 160-point k-mesh for the field's response in a reduced basis): 20 min on 16 vCPUs (Intel Xeon).", "Together these used 7.8 vCPU-hours."]}}